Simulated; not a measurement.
{"formula": "K3B5O8(OH)2", "space_group": "Fdd2", "property": "band gap", "method": {"name": "HSE06, without phonons or spin–orbit coupling, but for the values that name the coupling", "program": "dft"}, "notes": ["HSE06's band edges were sought on its k-mesh, at points where the ground state's bands lie at or near their edges, and where its own levels pointed to a narrower gap. So a place that symmetry doesn't fix is usually taken from those bands, and is only rough.", "Coordinates of k are in the reciprocal axes of the conventional cell."], "values": {"band_gap_eV": 6.69, "gap_type": "indirect, but nearly direct", "valence_top_at": "near k = (0.95, 1, 0.21)", "conduction_bottom_at": "Γ", "least_direct_gap_eV": 6.7, "least_direct_gap_at": "Γ", "band_gap_with_spin_orbit_eV": 6.69}, "structure": {"cell": {"a": 13.794, "b": 19.326, "c": 7.618}, "sites": [["K", "8a", 0, 0, 0], ["K", "16b", 0.0138, 0.2185, 0.0233], ["H", "16b", 0.1055, 0.36, 0.3301], ["B", "8a", 0, 0, 0.4933], ["B", "16b", 0.0468, 0.3818, 0.0916], ["B", "16b", 0.0689, 0.1077, 0.3546], ["O", "16b", 0.0043, 0.1477, 0.4546], ["O", "16b", 0.0531, 0.4516, 0.1101], ["O", "16b", 0.0693, 0.0371, 0.3804], ["O", "16b", 0.0889, 0.3366, 0.2066], ["O", "16b", 0.123, 0.39, 0.4909]], "relaxed_in": "r²SCAN", "starting_structure": "a calculated one from the Open Quantum Materials Database"}, "ground_state": {"method": "r²SCAN", "program": "dft", "energy_above_hull_meV_per_atom": 3, "band_gap_eV": 5.54, "magnetic_order": "none"}, "notes_on_the_results": {"notes": ["Spin–orbit coupling doesn't change the gap in r²SCAN on this structure, and so is taken not to change HSE06's."], "on_the_method": {"known_error": "In our tests on 19 crystals other than halides to which it gave over 6 eV, HSE06 missed the measured gap, mostly an edge of absorption, by 0.65 eV on average, and was usually too narrow."}}, "run_times": {"this_property": ["HSE06 single point with band energies (40 atoms, 12 k-points, bands at 4 k-points): 27 s on 16 vCPUs (AMD EPYC).", "r²SCAN+SOC single point with band energies (40 atoms, 3×3×3 k-mesh, with a search for the band edges over many further k-points): 2.7 min on 16 vCPUs (Intel Xeon).", "Together these used 51 vCPU-minutes.", "Of these, the runs added for a study of the band edges with spin–orbit coupling (methods run: r²SCAN+SOC) used 43 vCPU-minutes.", "A calculation may also rest on runs that weren't added for it."]}}